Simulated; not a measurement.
{"formula": "Sc6PdAu5", "space_group": "Cmmm", "property": "orbital make-up of the electronic states", "method": {"name": "r²SCAN, with Löwdin's projections of the states", "program": "our DFT code", "known_error": "In our tests on 61 crystals, our DFT code and VASP agreed within 0.05 eV on a centre and 1 point on a share nine times in ten, but another choice of orbitals often changes a share by 10 to 60% of itself, and typically moves a centre by 0.1 eV, or by 0.3 for an early metal's d and 0.7 for a metal's p."}, "notes": ["Our DFT code projects the states on free atoms' orbitals, made orthogonal by Löwdin's method, and our own script averages over energy, so counts and shares are approximate.", "A shell's centre is the mean energy of the middle 80% of its filled states, over all its element's atoms, and its marks are the means around their 10% and 90% points. Its count includes its share of the bonds, so a formally empty shell has one too.", "Energies are from the Fermi level, and states are counted down to −12 eV, or −17 for Sc 3d. A shell may have gaps between its marks, so its centre is a mean and needn't be a level. Weight in a distant band can pull a mark far out, and the centre too.", "Densities of states are of both spins, and are converged to about 5%, except beside narrow peaks and in dips. Those at the Fermi level are averaged over about 0.1 eV, so beside a steep edge they take in its tail.", "The rest of the states lies in shells that aren't named, such as most elements' outer s, or in no orbital, as between the atoms. Most metals' empty p shells aren't projected on, so their neighbours' counts and shares take in part of that weight.", "The d shell of Sc is wide enough to take in part of the neighbours' states, so its weight in the filled states and at the Fermi level can be too high.", "These states are calculated without spin–orbit coupling, which would split Au 5d."], "structure": {"cell": {"a": 4.749, "b": 14.312, "c": 6.763}, "sites": [["Sc", "4k", 0, 0, 0.2507], ["Sc", "8n", 0, 0.3342, 0.2462], ["Pd", "2b", 0.5, 0, 0], ["Au", "2c", 0.5, 0, 0.5], ["Au", "4i", 0, 0.1575, 0], ["Au", "4j", 0, 0.1713, 0.5]], "relaxed_in": "r²SCAN", "starting_structure": "a calculated one from the Alexandria database"}, "values": {"filled_shells": {"Sc 3d": {"electrons_per_atom": 1.8, "centre_eV": -2.44, "lower_mark_eV": -5.7, "upper_mark_eV": -0.3}, "Pd 4d": {"electrons_per_atom": 9.3, "centre_eV": -3.37, "lower_mark_eV": -4.5, "upper_mark_eV": -2.5}, "Au 5d": {"electrons_per_atom": 9.6, "centre_eV": -5.27, "lower_mark_eV": -6.0, "upper_mark_eV": -4.1}}, "states_at_the_fermi_level_per_eV_per_atom": 0.59, "mean_states_per_eV_per_atom_in_ranges_from_the_fermi_level": {"−1.5 to 0 eV": 0.54, "−0.3 to 0 eV": 0.6, "0 to 0.3 eV": 0.66, "0 to 1.5 eV": 1.13}, "shares_at_the_fermi_level_percent": {"Sc 3d": 61, "Au 5d": 6, "Pd 4d": 3, "the rest": 30}, "states_at_the_fermi_level_per_eV_per_atom_of_its_element": {"Sc 3d": 0.72, "Pd 4d": 0.19, "Au 5d": 0.088}}, "ground_state": {"method": "r²SCAN", "program": "our DFT code", "energy_above_hull_meV_per_atom": 5, "magnetic_order": "none"}, "notes_on_the_results": {"notes": ["Within 1.5 eV of the Fermi level the density of states, per eV and atom and averaged over about 0.1 eV, is highest (1.81) at +0.75 eV. It stays above half of that from +0.38 to +0.97 eV. Within 1.5 eV of the Fermi level it is lowest (0.27) at the lower end of that range."]}, "run_times": {"this_property": ["Our DFT code, r²SCAN single point with density of states (12 atoms, 384 k-points, 2,250-point k-mesh for the density of states): 57 s on 16 vCPUs (AMD EPYC)."]}}